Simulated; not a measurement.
{"formula": "Ba3Al4O9", "space_group": "P-1", "property": "point defect", "of": {"defect": "Al vacancy", "site": ["Al", "2i", 0.414, 0.1848, 0.8057]}, "method": {"name": "r²SCAN supercell at one k-point, searched from several starting structures in PBEsol, corrected for its size, and set against HSE06's band edges", "program": "VASP 6.6.1, with our DFT code for the band edges and the permittivity, and pydefect 0.10.1 for the correction", "known_error": "This sort of defect wasn't checked systematically, but donors' levels deeper than 0.1 eV were 0.4 eV from measured ones on average, and anion vacancies' 0.6 eV; formation energies were 0.5 eV off for Schottky and Frenkel pairs, nearly all in halides, and a like calculation of neutral oxygen vacancies was 0.8 eV off."}, "notes": ["The remaining notes are on the crystal's structure and ground state.", "The gap in r²SCAN is typically 20 to 30% too narrow, by our tests."], "caution": "Some of these results are doubtful; see the notes after them.", "values": {"host_band_gap_eV": 5.42, "stable_charges": [2, 1, 0, -1, -2, -3], "further_charges_may_be_stable": true, "transition_levels": [{"charges": "+2/+1", "above_valence_band_eV": 0.66, "below_conduction_band_eV": 4.76}, {"charges": "+1/0", "above_valence_band_eV": 1.1, "below_conduction_band_eV": 4.32}, {"charges": "0/-1", "above_valence_band_eV": 1.46, "below_conduction_band_eV": 3.96}, {"charges": "-1/-2", "above_valence_band_eV": 2.4, "below_conduction_band_eV": 3.02}, {"charges": "-2/-3", "above_valence_band_eV": 2.46, "below_conduction_band_eV": 2.96}], "formation_energy_with_fermi_level_at_valence_band_top_eV": {"+2": 3.62, "+1": 4.27, "0": 5.37, "-1": 6.83, "-2": 9.23, "-3": 11.68}, "formation_energy_with_fermi_level_in_mid_gap_eV": 3.56, "growth_for_these_energies": {"favours_the_defect": "most", "chemical_potentials_from_elements_at_0_K_eV": {"Al": -7.18}, "in_equilibrium_with": ["O₂ gas at 1000 K and 1 bar", "solid Ba₄Al₂O₇ from the Materials Project"]}, "opposite_growth": {"chemical_potentials_from_elements_at_0_K_eV": {"Al": -0.36}, "in_equilibrium_with": ["solid BaAl₂O₄ from the Materials Project", "solid Ba₇Al₁₀ from the Materials Project"], "adds_to_formation_energy_eV": 6.82}, "unpaired_electrons": {"+2": 1, "+1": 2, "0": 1, "-1": 0, "-2": 1, "-3": 0}, "capture_of_a_carrier": {"charge_before": -2, "captures": "electron", "zero_phonon_line_eV": 2.96, "relaxation_energy_eV": 0.86, "mean_phonon_energy_meV": 60, "huang_rhys_factor": 14.3, "classical_barrier_to_nonradiative_capture_eV": 1.27, "emission_peak_if_radiative_eV": 2.1, "emission_width_at_300_K_eV": 0.59}}, "structure": {"cell": {"a": 6.934, "b": 8.154, "c": 9.764, "alpha": 85.05, "beta": 73.61, "gamma": 73.7}, "sites": [["Ba", "2i", 0.0485, 0.0545, 0.1945], ["Ba", "2i", 0.1764, 0.5607, 0.1523], ["Ba", "2i", 0.3032, 0.2176, 0.4627], ["Al", "2i", 0.2607, 0.7221, 0.433], ["Al", "2i", 0.3338, 0.5581, 0.7323], ["Al", "2i", 0.414, 0.1848, 0.8057], ["Al", "2i", 0.4339, 0.8225, 0.9112], ["O", "2i", 0.0386, 0.7902, 0.371], ["O", "2i", 0.2044, 0.6995, 0.6196], ["O", "2i", 0.2317, 0.382, 0.7913], ["O", "2i", 0.2809, 0.0292, 0.8796], ["O", "2i", 0.2953, 0.6813, 0.8825], ["O", "2i", 0.3101, 0.2308, 0.1939], ["O", "2i", 0.3985, 0.5183, 0.3546], ["O", "2i", 0.4162, 0.7982, 0.0947], ["O", "2i", 0.4236, 0.8656, 0.3731]], "relaxed_in": "r²SCAN", "starting_structure": "a guess, made by putting other elements into another crystal's structure, and relaxing or resizing it with learned potentials"}, "ground_state": {"method": "r²SCAN", "program": "our DFT code", "energy_above_hull_meV_per_atom": 0, "magnetic_order": "none"}, "notes_on_the_results": {"notes": ["Charges from +3 to −3 were calculated, in a supercell of 96 atoms whose images lie 12.1 Å apart. There, at one mean-value k-point, away from Γ, VASP relaxed 50 defect structures with PBEsol, and then, with r²SCAN, the best at each charge that the defect held. A relaxation stops, often at its first step in the second functional, once it is predicted to gain under 4 meV more in the first or 8 meV in the second, and that gain is counted. One that runs out of steps may have up to 50 meV left. The size correction (after Kumagai and Oba) uses a static permittivity of 8.7 to 10.1 by axis. Of three sites it is on the one that is lowest at a charge of −3, by 0.54 and 0.78 eV in PBEsol. Its other charges were started only there, and on another site its levels may differ. Of the four sites that Al has, only three were calculated.", "Aligned by the mean electrostatic potential, HSE06's valence-band top lies 0.78 eV below r²SCAN's, and its conduction-band bottom 0.24 eV above r²SCAN's, whose gap is 4.40 eV with the supercell's settings. Unless it is said below, a deep level stays put while those edges move, so its depth changes by that edge's shift.", "At a charge of −3, one O atom nearby moves 1.2 Å away from the site, and then has 1 Al at 1.75 Å and 2 Ba at 2.58 to 2.62 Å, while 3 other O atoms move 0.8 to 1.2 Å. At a charge of −2, with one unpaired electron and 84% of the atoms' spin on two O, one O atom nearby moves 1.2 Å away from the site, and then has 1 Al at 1.75 Å and 2 Ba at 2.58 to 2.61 Å, while 3 other O atoms move 0.8 to 1.2 Å. At a charge of −1, one O atom nearby moves 1.0 Å away from the site, and then has 1 Al at 1.71 Å and 1 Ba at 2.42 Å, while 7 other O atoms move 0.5 to 1.0 Å, and two O have formed a bond of 1.50 Å. At a charge of 0, with one unpaired electron and 64% of the atoms' spin on two O, its 4 nearest O (at first 1.76 to 1.80 Å away) move by up to 0.7 Å outwards and 0.4 Å inwards, and two O have formed a bond of 1.46 Å. At a charge of +1, with two unpaired electrons and 67% of the atoms' spin on two O, its 4 nearest O (at first 1.76 to 1.80 Å away) move by up to 0.7 Å outwards and 0.5 Å inwards, and two O have formed a bond of 1.45 Å.", "At a charge of −2 the defect can capture an electron from the conduction-band bottom, which frees 2.96 eV. The atoms then move, by 2.6 amu^½ Å in mass-weighted distance, and give 0.86 eV to phonons, so the emission peaks at 2.10 eV. Of that relaxation, 0.34 eV is the correction for the cell's size, mostly for the ions' polarisation beyond it. The motion and its forces are only those within the cell. By the forces that set off that motion, the phonons' mean energy is 60 meV, and so the Huang–Rhys factor is 14. That makes the band 0.54 eV wide at half its height in the cold, and 0.59 eV at 300 K. The two states' parabolas cross 1.3 eV up, which is the classical barrier to capture without light. Any error in HSE06's gap passes into these energies. Stiff modes rule the phonons' mean energy, so the Huang–Rhys factor is a lower bound. The electron is taken from its band's edge, though by this method it first traps itself in this crystal, by perhaps 0.26 eV, which would lower the zero-phonon line by as much. In our tests in GaN, this method's emission peaks were 0.15 to 0.9 eV too low.", "At a charge of −1 at least one starting structure didn't settle, or rearranged the whole cell, and is left out. At a charge of −1 or above, the vacancy's holes can bond the anions around it in many ways. So further starting structures brought those anions together, or moved one towards the empty site. The most promising new structures, if any, were also relaxed in r²SCAN, and count where it finds them clearly lower. A still lower one isn't ruled out.", "A separate search, for the crystal's neutral vacancies, which our DFT code relaxed from a learned potential's guesses, found this defect lower, with a formation energy at the valence-band top of 4.12 eV at a charge of 0, though perhaps on another site. So a stable charge or a level may be missing or wrong here.", "With the Fermi level at the valence-band top, the formation energy is 5.22 eV at a charge of +3. By these runs that charge is never stable, and in a larger cell the defect may not keep it.", "O₂ is taken as no richer than at 1000 K and 1 bar, and all else is at 0 K. With the Fermi level less than 1.52 eV below the conduction-band bottom its energy is below zero, so it would form until it had pushed the Fermi level back.", "The size correction reaches 2.1 eV, so the energy at a charge of −3 is less sure. The level (+2/+1) lies inside r²SCAN's own valence band, and would leave the gap if it moved with that edge to HSE06's. By this method, the last hole at a charge of +2 is bound hardly more deeply, if at all, than one that traps itself in the perfect crystal, which gains 0.79 eV with its self-interaction avoided. So it may belong or pass to the host, and that charge may not be stable. The charge −2 is stable by only 0.03 eV, which is within this method's error, so it may not be stable at all. Its structure at a charge of +2 isn't described here, and may differ by bonds that are broken or made. Each charge's spin was chosen at a k-point that splits degenerate levels, and in PBEsol unless another came close there, so a higher one may be the true one. Only the nearest neighbours are listed, so longer bonds may be left out. HSE06 often makes so wide a gap too narrow, by a few tenths of an eV or, in the widest, by over 2 eV, so levels may lie further from one edge or both than is given, and one just inside the true gap may be missed. The edges' error also passes into the formation energies of charged states, and of those with a shallow or localised carrier."]}, "run_times": {"this_property": ["Our DFT code, r²SCAN single point (32 atoms, 24 k-points): 9 s on 16 vCPUs (AMD EPYC).", "Our DFT code, HSE06 single point with band energies (32 atoms, 12 k-points, bands at 1 k-point): 2.8 min on 16 vCPUs (AMD EPYC).", "Our DFT code, r²SCAN single point with band energies (32 atoms, 48 k-points, bands at 4 k-points): 15 s on 16 vCPUs (AMD EPYC).", "Our DFT code, r²SCAN DFPT Γ-point phonons, permittivity and Born charges with their ground state (32 atoms, 24 k-points, further k-points of its own for the field's response): 89 s on 16 vCPUs (AMD EPYC).", "pydefect, finite-size charge corrections, 55 runs: 2 to 4 s each on 4 vCPUs, summing to 2.5 min.", "Its runs, timed or not, include those on the perfect crystal, and any on an element, but not those behind its hull of competing phases."]}}